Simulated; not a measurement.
{"formula": "PdAu5Zn8", "space_group": "I-4", "property": "plasma frequency and Fermi velocity", "method": {"name": "r²SCAN", "program": "The DFT code and BoltzTraP2 26.3.1", "known_error": "In our tests on 28 metals, its plasma frequencies missed the measured ones by 13% in the median and were mostly too high, most of all in the magnets Fe and FeSn, at 1.7 and 2.6 times the measured."}, "notes": ["BoltzTraP2 interpolated the bands from 2547 irreducible k-points. The sums over the Fermi surface are at 300 K, without spin–orbit coupling. The plasma frequency is Drude's, unscreened. All electrons are taken to have one mean free path λ, which isn't calculated. Correlations that make electrons heavier are left out."], "structure": {"cell": {"a": 7.703, "c": 7.621}, "sites": [["Pd", "2a", 0, 0, 0], ["Au", "2c", 0, 0.5, 0.25], ["Au", "8g", 0.1202, 0.269, 0.6355], ["Zn", "8g", 0.0719, 0.1623, 0.3023], ["Zn", "8g", 0.0928, 0.3215, 0.9742]], "relaxed_in": "r²SCAN", "starting_structure": "a calculated one from the Alexandria database"}, "values": {"plasma_frequency_eV": 6.39, "rms_fermi_velocity_1e5_m_per_s": 9.44, "resistivity_times_mean_free_path_1e-16_ohm_m2": 12.0, "lowest_plasma_frequency_eV": 6.05, "highest_plasma_frequency_eV": 6.55, "resistivity_times_mean_free_path_along_best_axis_1e-16_ohm_m2": 11.5, "resistivity_times_mean_free_path_along_worst_axis_1e-16_ohm_m2": 13.3}, "ground_state": {"method": "r²SCAN", "program": "dft", "energy_above_hull_meV_per_atom": 84, "magnetic_order": "none"}, "notes_on_the_results": {"notes": ["The plasma frequency is 6.55 eV in the ab plane and 6.05 along c, with a root mean square of 6.39. On their own k-mesh, these sums have 0.28 states per eV and atom at the Fermi level.", "The resistivity times λ is 11.5 × 10⁻¹⁶ Ω m² in the ab plane and 13.3 along c, with a harmonic mean of 12.0."]}, "run_times": {"this_property": ["r²SCAN single point with band energies, 11 runs (14 atoms, 192 k-points): from 14 s (bands at 52 k-points) to 2.8 min (bands at 914 k-points) on 16 vCPUs (Intel Xeon), summing to 13 min.", "BoltzTraP2, band interpolation and Boltzmann transport, 5 runs (14 atoms): from 7 s (5 bands, 52 irreducible k-points) to 40 s (9 bands, 2,547 irreducible k-points) on 4 vCPUs (AMD EPYC), summing to 88 s.", "Together these used 3.5 vCPU-hours."]}}